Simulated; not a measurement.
{"formula": "Sc2Te3", "space_group": "C2/m", "property": "Seebeck coefficient against doping and temperature", "of": {"carriers": "holes"}, "method": {"name": "Boltzmann equation at a constant relaxation time, on r²SCAN's bands with spin–orbit coupling and without rVV10", "program": "The DFT code and BoltzTraP2 26.3.1", "known_error": "In our tests on six undoped semimetals at 300 K, it had the wrong sign in four, and missed the measured coefficients by 9 to 177 μV/K. In later tests with the DFT code on ScAs and WSi₂, whose bands overlap by over 1 eV, it had the right signs, and missed their small coefficients by up to 7 μV/K. In our tests on 18 doped crystals with gaps under 1 eV in r²SCAN, it missed 76 measured coefficients by 24 μV/K in the median, and nine in ten by under 100."}, "notes": ["BoltzTraP2 interpolated the bands from 472 k-points that symmetry leaves distinct, and misses further points near the edges by about 2 meV.", "Each mass is that of one parabolic band with as many holes and the same conductivity or Seebeck coefficient. Those are of the holes alone, and count the undoped crystal's own among them.", "The values without an axis are for grains of all orientations side by side. In so low a symmetry the axes are the conductivity's principal ones, which are found anew at each doping and temperature.", "While one sign of carrier conducts, the coefficient depends on how the relaxation time changes with energy, and not on its length. The second set of values has scattering in proportion to the density of states, which in doped crystals missed measurements by more, nearly always falling short, and sometimes had the wrong sign. Among undoped semimetals it had the measured sign in CoSi, NbP, NbAs, TaAs and ScAs, but on r²SCAN's bands not in Fe₂VAl.", "Doping only moves the Fermi level in the static crystal's bands, which is crude at 10²¹ per cm³. Phonon drag and polarons are left out, and whether the crystal can be so doped or so heated isn't calculated.", "The remaining notes are on the crystal's structure and ground state.", "With spin–orbit coupling a gap in r²SCAN+rVV10 is usually too narrow, so it needn't be nearer the real one than the gap without."], "caution": "Some of these results are doubtful; see the notes after them.", "values": {"net_doping_per_cm3": [1e+18, 1e+19, 1e+20, 1e+21], "seebeck_coefficient_microvolt_per_K": {"300 K": [-15, 16, 52, null], "600 K": [-15, 0, 78, null], "900 K": [-13, -4, 63, null]}, "seebeck_coefficient_with_scattering_by_density_of_states_microvolt_per_K": {"300 K": [70, 70, 22, null], "600 K": [64, 64, 44, null], "900 K": [58, 58, 51, null]}, "seebeck_coefficient_by_axis_microvolt_per_K": {"best conducting": {"300 K": [-18, 13, 53, null], "600 K": [-20, -3, 80, null], "900 K": [-18, -8, 65, null]}, "second": {"300 K": [-22, 14, 53, null], "600 K": [-11, 4, 79, null], "900 K": [-4, 4, 68, null]}, "third": {"300 K": [-4, 22, 52, null], "600 K": [-14, 0, 74, null], "900 K": [-17, -9, 54, null]}}, "conductivity_over_relaxation_time_1e18_per_ohm_m_s": {"300 K": [3.1, 3.1, 9.3, null], "600 K": [6.2, 6.3, 9.6, null], "900 K": [10, 10, 12, null]}, "conductivity_over_relaxation_time_by_axis_1e18_per_ohm_m_s": {"best conducting": {"300 K": [3.3, 3.3, 9.9, null], "600 K": [6.6, 6.6, 10, null], "900 K": [11, 11, 13, null]}, "second": {"300 K": [3.2, 3.3, 9.6, null], "600 K": [6.5, 6.5, 10, null], "900 K": [10, 10, 12, null]}, "third": {"300 K": [2.7, 2.8, 8.4, null], "600 K": [5.7, 5.7, 8.7, null], "900 K": [9.1, 9.1, 11, null]}}, "undoped_seebeck_coefficient_microvolt_per_K": {"300 K": -19, "600 K": -17, "900 K": -14}, "undoped_seebeck_coefficient_with_scattering_by_density_of_states_microvolt_per_K": {"300 K": 70, "600 K": 64, "900 K": 58}, "undoped_seebeck_coefficient_by_axis_microvolt_per_K": {"best conducting": {"300 K": -21, "600 K": -22, "900 K": -19}, "second": {"300 K": -26, "600 K": -13, "900 K": -5}, "third": {"300 K": -7, "600 K": -15, "900 K": -17}}, "undoped_conductivity_over_relaxation_time_1e18_per_ohm_m_s": {"300 K": 3.1, "600 K": 6.2, "900 K": 10}, "undoped_conductivity_over_relaxation_time_by_axis_1e18_per_ohm_m_s": {"best conducting": {"300 K": 3.3, "600 K": 6.6, "900 K": 11}, "second": {"300 K": 3.2, "600 K": 6.5, "900 K": 10}, "third": {"300 K": 2.7, "600 K": 5.7, "900 K": 9.1}}, "undoped_carriers_of_each_sign_per_cm3": {"300 K": 1.7e+19, "600 K": 3.8e+19, "900 K": 7e+19}, "fermi_level_below_the_valence_band_top_eV": {"300 K": [0.07, 0.08, 0.21, null], "600 K": [0.09, 0.1, 0.2, null], "900 K": [0.12, 0.12, 0.19, null]}, "conductivity_mass_in_electron_masses": {"300 K": [0.25, 0.26, 0.3, null], "600 K": [0.29, 0.29, 0.32, null], "900 K": [0.33, 0.33, 0.35, null]}, "seebeck_mass_in_electron_masses": {"300 K": [0.35, 0.35, 0.39, null], "600 K": [0.38, 0.38, 0.4, null], "900 K": [0.41, 0.41, 0.42, null]}, "highest_power_factor_over_relaxation_time_1e10_W_per_m_K2_s": {"300 K": 2.6, "600 K": 7.5, "900 K": 14}, "doping_at_that_power_factor_per_cm3": {"300 K": 7e+19, "600 K": 2e+20, "900 K": 4e+20}, "seebeck_coefficient_at_that_power_factor_microvolt_per_K": {"300 K": 61, "600 K": 68, "900 K": 72}, "overlap_of_these_bands_eV": 0.07}, "structure": {"cell": {"a": 7.126, "b": 12.337, "c": 7.16, "beta": 109.52}, "sites": [["Sc", "2a", 0, 0, 0], ["Sc", "2d", 0, 0.5, 0.5], ["Sc", "4g", 0, 0.3355, 0], ["Te", "4i", 0.2483, 0, 0.7453], ["Te", "8j", 0.2491, 0.3336, 0.7496]], "relaxed_in": "r²SCAN+rVV10", "starting_structure": "a calculated one from the Alexandria database"}, "ground_state": {"method": "r²SCAN+rVV10", "program": "dft", "energy_above_hull_meV_per_atom": 0, "magnetic_order": "none"}, "notes_on_the_results": {"notes": ["The undoped crystal's own electrons and holes change the coefficient by 10 μV/K or more up to 10¹⁹ per cm³ at 300 K, up to 10²⁰ at 600 K and up to 10²⁰ at 900 K, and the second set's often at heavier doping and lower temperature too. Those values, of which some even have their sign reversed, hang on the overlap, and on giving electrons and holes the same relaxation time. r²SCAN can close a real gap. HSE06 gives these bands a gap of 0.22 eV.", "The bands have an overlap of 0.07 eV, against a gap of 0.22 eV without spin–orbit coupling. A narrow gap or an overlap can change much with the method, and these results with it.", "Within 0.3 eV of their top, the valence bands have maxima at Γ (one valley) and at Γ (one valley, 0.02 eV lower).", "The undoped values hang on the overlap, and the coefficient above all on the assumption that electrons and holes have the same relaxation time. At 300, 600 and 900 K the two sets disagree even in its sign, so the bands alone don't settle it.", "A null Seebeck coefficient at one doping is where the Fermi level would lie over 0.5 eV beyond the overlap, which wasn't calculated.", "The highest power factor is sought among the dopings of 10¹⁷ to 10²¹ per cm³ that give the coefficient the carriers' own sign, and leave the Fermi level within 0.5 eV of the overlap. At 300, 600 and 900 K its coefficient is under 100 μV/K in size, so the carriers' own conduction of heat would leave a poor thermoelectric.", "The remaining notes are on the crystal's structure and ground state.", "In r²SCAN+rVV10, a gap as narrow as this crystal's is often half the real one, or less.", "Spin–orbit coupling takes the ground state's density of states at the Fermi level from 0.00 to 0.02 per eV per atom."]}, "run_times": {"this_property": ["r²SCAN single point, 2 runs (10 atoms): 9 s (32 k-points) and 17 s (135 k-points) on 4 vCPUs (AMD EPYC).", "r²SCAN single point with band energies (10 atoms, 84 k-points, bands at 151 k-points): 14 s on 16 vCPUs (AMD EPYC).", "r²SCAN single point with band energies (10 atoms, 84 k-points, bands at 18 k-points): 16 s on 4 vCPUs (AMD EPYC).", "r²SCAN+SOC single point with band energies, 5 runs (10 atoms, 4×4×4 k-mesh): from 21 s (bands at 43 k-points) to 55 s (bands at 131 k-points) on 16 vCPUs (AMD EPYC), summing to 3.5 min.", "BoltzTraP2, band interpolation and Boltzmann transport (10 atoms, 7 bands, 472 irreducible k-points): 18 s on 4 vCPUs (Intel Xeon).", "BoltzTraP2, band interpolation and search for valleys (10 atoms, 7 bands, 472 irreducible k-points): 16 s on 4 vCPUs (Intel Xeon).", "Together these used 64 vCPU-minutes."]}}